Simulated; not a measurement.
{"formula": "PdC10N2H8I2Cl2", "space_group": "P-1", "property": "electric field gradients and quadrupole couplings", "method": {"name": "r²SCAN+rVV10", "program": "dft", "known_error": "In our tests on 74 crystals, 83 quadrupole couplings of various elements lay typically 10% from the measured ones, and within 25% four times in five, though small ones can be far off."}, "notes": ["The gradients are for atoms at rest. Vzz is the tensor's principal value of largest size. A coupling is the size of eQVzz/h, for the isotope's tabulated quadrupole moment Q (Stone, IAEA, INDC(NDS)-0833, 2021). A site's number counts its element's sites in the structure's order.", "Spin–orbit coupling is left out, which can move the gradients at and beside I. In our tests it moved some heavy elements' by next to nothing, and Bi's in Bi₂Se₃ by over half.", "Our tests had no ²H, and no ¹⁴N in a molecule. Where water or a CH₃, NH₃ or NH₄ group turns, a measured coupling is an average, and can be far smaller.", "The remaining notes are on the crystal's structure and ground state.", "In a crystal of molecules, the gap in r²SCAN+rVV10 was typically 35 to 45% narrower than by G₀W₀ in our tests."], "caution": "Some of these results are doubtful; see the notes after them.", "values": {"sites": {"N": {"Vzz_1e21_V_per_m2": -4.23, "asymmetry": 0.06, "isotope": "14N", "quadrupole_coupling_size_MHz": 2.09, "highest_NQR_line_MHz": 1.6}, "H1": {"Vzz_1e21_V_per_m2": 2.84, "asymmetry": 0.05, "isotope": "2H", "quadrupole_coupling_size_MHz": 0.196, "highest_NQR_line_MHz": 0.149}, "H2": {"Vzz_1e21_V_per_m2": 2.75, "asymmetry": 0.06, "isotope": "2H", "quadrupole_coupling_size_MHz": 0.19, "highest_NQR_line_MHz": 0.145}, "H3": {"Vzz_1e21_V_per_m2": 2.74, "asymmetry": 0.08, "isotope": "2H", "quadrupole_coupling_size_MHz": 0.19, "highest_NQR_line_MHz": 0.146}, "H4": {"Vzz_1e21_V_per_m2": 2.72, "asymmetry": 0.09, "isotope": "2H", "quadrupole_coupling_size_MHz": 0.188, "highest_NQR_line_MHz": 0.145}, "Pd": {"Vzz_1e21_V_per_m2": null}, "C1": {"Vzz_1e21_V_per_m2": 3.16, "asymmetry": 0.1}, "C2": {"Vzz_1e21_V_per_m2": -2.98, "asymmetry": 0.86}, "C3": {"Vzz_1e21_V_per_m2": 3.63, "asymmetry": 0.15}, "C4": {"Vzz_1e21_V_per_m2": -2.81, "asymmetry": 0.84}, "C5": {"Vzz_1e21_V_per_m2": -2.71, "asymmetry": 0.05}, "I": {"Vzz_1e21_V_per_m2": 116, "asymmetry": 0.08, "isotope": "127I", "quadrupole_coupling_size_MHz": 1929, "highest_NQR_line_MHz": 578}, "Cl": {"Vzz_1e21_V_per_m2": 17.3, "asymmetry": 0.11, "Vzz_axis": "towards a neighbouring Pd", "isotope": "35Cl", "quadrupole_coupling_size_MHz": 34.2, "highest_NQR_line_MHz": 17.2}}}, "structure": {"cell": {"a": 4.101, "b": 8.366, "c": 10.131, "alpha": 90.89, "beta": 97.14, "gamma": 102.23}, "sites": [["N", "2i", 0.0334, 0.1741, 0.8643], ["H", "2i", 0.0978, 0.5118, 0.6106], ["H", "2i", 0.1168, 0.4495, 0.1759], ["H", "2i", 0.1586, 0.6781, 0.0154], ["H", "2i", 0.2151, 0.0333, 0.7334], ["Pd", "1a", 0, 0, 0], ["C", "2i", 0.0375, 0.5616, 0.1983], ["C", "2i", 0.0598, 0.6857, 0.109], ["C", "2i", 0.0785, 0.4157, 0.6814], ["C", "2i", 0.1437, 0.1492, 0.748], ["C", "2i", 0.1648, 0.2682, 0.6536], ["I", "2i", 0.2975, 0.2214, 0.466], ["Cl", "2i", 0.4034, 0.1763, 0.1474]], "relaxed_in": "r²SCAN+rVV10", "starting_structure": "a measured one from the Crystallography Open Database"}, "ground_state": {"method": "r²SCAN+rVV10", "program": "dft", "energy_above_hull_meV_per_atom": 310, "magnetic_order": "none"}, "notes_on_the_results": {"notes": ["In 10²¹ V/m², Vzz comes out as −14.2 (asymmetry 0.07) at Pd. That isn't given as a value, since it's what is left of large parts that cancel, on which our codes have disagreed.", "By Löwdin's projections, Cl's p orbital along the axis of Vzz holds 1.66 electrons, and the two across it 1.95 each on average. These counts move charge from anions to cations, so they compare only between sites with like neighbours, and to about 0.03 electron. In our tests such counts followed large changes of a gradient, but not always those of about 10%.", "Where the asymmetry is near 1, Vzz's sign and axis say little."]}, "run_times": {"this_property": ["r²SCAN+rVV10 single point with electric field gradients (25 atoms, 128 k-points): 14 s on 16 vCPUs (AMD EPYC).", "r²SCAN+rVV10 single point (25 atoms, 128 k-points): 24 s on 16 vCPUs (AMD EPYC).", "Together these used 10 vCPU-minutes."]}}